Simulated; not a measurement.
{"formula": "LaFe2AsN", "space_group": "Cmcm", "property": "surface energy and work function", "of": {"face": "(1 1 2)", "termination": "FeAs, with Fe at 0.43 Å beneath it as cut"}, "method": {"name": "r²SCAN on a slab", "program": "dft", "known_error": "In our r²SCAN tests on four faces of Fe and Ni, work functions were 0.25 to 1.0 eV too low, and Fe's mean surface energy matched measurement; other magnets' are untested."}, "notes": ["The slab was started in the crystal's magnetic order, and no other was tried at the face.", "The surface stress is rough: in our test on one face of a metal, it went from 0.8 to 1.9 N/m with the mesh and the thickness.", "The moments are sizes, for each element's outermost atoms, however deep those lie. Each is within a sphere whose radius is about 0.4 of its atom's shortest bond, so a change in that bond at the face changes the value by that alone.", "The cut breaks 13.3 La–Fe (3.23 to 3.35 Å), 10.0 Fe–As (2.45 to 2.51 Å), 6.6 La–La (3.73 to 3.82 Å), 6.6 La–N (2.67 Å), 3.3 Fe–Fe (2.66 Å) and 3.3 La–As (3.15 Å) bonds per nm², for the two new faces together.", "The slab is bare and stoichiometric. A learned potential (PET-OMat) chose its cut and starting positions, from which r²SCAN relaxed it. A reconstruction may have been missed, and no other thickness was tried.", "The remaining notes are on the crystal's structure and ground state.", "r²SCAN can give a metal moments that are too large, or that the real one lacks, and can choose the wrong order."], "structure": {"cell": {"a": 3.733, "b": 11.124, "c": 7.448}, "sites": [["La", "4c", 0, 0.4615, 0.25], ["Fe", "8f", 0, 0.1702, 0.0452], ["As", "4c", 0, 0.7333, 0.25], ["N", "4a", 0, 0, 0]], "relaxed_in": "r²SCAN", "starting_structure": "a calculated one from the Materials Project", "slab": {"atoms": 100, "thickness_A": 12.8, "surface_cell": {"a": 10.55, "b": 11.73, "gamma": 77.0}}}, "values": {"surface_energy_J_per_m2": 0.95, "work_function_eV": 3.42, "tensile_surface_stress_averaged_over_directions_N_per_m": 1.2, "outer_atoms_move_out_from_slab_middle_A": {"As": 0.12, "Fe": -0.36}, "moment_within_spheres_of_topmost_atoms_μB": {"Fe": 2.41}, "their_moment_within_spheres_in_the_crystal_μB": {"Fe": 2.6}}, "ground_state": {"method": "r²SCAN", "program": "dft", "energy_above_hull_meV_per_atom": 3, "magnetic_order": "antiferromagnetic"}, "run_times": {"this_property": ["The learned potential PET-OMat, first guess at the structure, which DFT may not use (20 atoms): 12 s on 4 vCPUs (AMD EPYC).", "The learned potential PET-OMat, screening and relaxations of candidate slabs, 4 runs: from 40 s to 3.1 min (both of those: at most 96 atoms, 1 face) on 16 vCPUs, summing to 8.6 min.", "r²SCAN relaxation in a fixed cell (100 atoms, 16 k-points, spin-polarised, cell with vacuum, 6 steps): 6.1 min on 32 vCPUs (AMD EPYC).", "r²SCAN relaxation in a fixed cell, 3 runs (spin-polarised, cell with vacuum, 6 steps): from 3.2 min (60 atoms, 20 k-points) to 6.3 min (40 atoms, 40 k-points) on 16 vCPUs (AMD EPYC), summing to 14 min.", "r²SCAN single point (100 atoms, 30 k-points, spin-polarised, cell with vacuum): 6.5 min on 32 vCPUs (AMD EPYC).", "r²SCAN single point, 6 runs (spin-polarised): from 44 s (20 atoms, 675 k-points) to 4.7 min (40 atoms, 75 k-points, cell with vacuum) on 16 vCPUs (AMD EPYC), summing to 17 min.", "Together these used 17 vCPU-hours.", "These runs were for 4 cuts of its faces together."]}}